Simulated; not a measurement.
{"formula": "RuPd7Pt4", "space_group": "P-3m1", "property": "Bader charges", "method": {"name": "r²SCAN, with Bader's analysis of the density", "program": "our DFT code", "known_error": "In our tests on over 100 crystals, our DFT code's and VASP's mean charges of an element differed by 0.01 e in the median, and by about 0.3 e at most, in perchlorates, where our DFT code's match a calculation with all the electrons."}, "notes": ["Sites are numbered by element in the order of the structure's list, and are given only where an element's atoms differ by 0.05 e or more.", "A Bader charge is not an oxidation state: in a salt it's usually smaller, and in an alloy it also counts how the atoms share the space.", "Our own script averages the atoms' charges, and gives any maximum of the density on a bond between two like atoms of a non-metal or metalloid to those atoms.", "Electrons between the atoms, as in an electride, count as an atom's unless the density has a maximum there.", "The values leave out spin–orbit coupling."], "caution": "The crystal's structure or ground state is in some doubt; see the notes after the results.", "structure": {"cell": {"a": 2.751, "c": 27.285}, "sites": [["Ru", "1a", 0, 0, 0], ["Pd", "1b", 0, 0, 0.5], ["Pd", "2c", 0, 0, 0.2487], ["Pd", "2d", "1/3", "2/3", 0.079], ["Pd", "2d", "1/3", "2/3", 0.3317], ["Pt", "2d", "1/3", "2/3", 0.584], ["Pt", "2d", "1/3", "2/3", 0.836]], "relaxed_in": "r²SCAN", "starting_structure": "a calculated one from the Alexandria database"}, "values": {"mean_charges_e": {"Ru": 0.19, "Pd": 0.04, "Pt": -0.12}, "charges_of_unlike_sites_e": {"Pd1": 0.11, "Pd2": 0.05, "Pd3": -0.01, "Pd4": 0.05}, "mean_basin_volumes_Å3": {"Ru": 14.1, "Pd": 14.3, "Pt": 16.1}}, "ground_state": {"method": "r²SCAN", "program": "our DFT code", "energy_above_hull_meV_per_atom": 35, "magnetic_order": "ferromagnetic", "kind_of_order_is_decided_in_this_method": false}, "notes_on_the_results": {"notes": ["The remaining notes are on the crystal's structure and ground state.", "The magnetic order is undecided, since the lowest states are too close to rank with confidence. DFT often gives a metal weak moments that the real one lacks, so this one's may not be real.", "Spin–orbit coupling takes the ground state's largest spin moment from 0.36 to 0.21 μB."]}, "run_times": {"this_property": ["Our DFT code, r²SCAN single point with Bader charges (12 atoms, 648 k-points, spin-polarised): 35 s on 16 vCPUs (AMD EPYC)."]}}